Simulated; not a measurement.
{"formula": "Sr4Al6WO16", "space_group": "I-43m", "property": "Seebeck coefficient against doping and temperature", "of": {"carriers": "holes"}, "method": {"name": "Boltzmann equation at a constant relaxation time, on HSE06's bands with spin–orbit coupling, as our own script fitted them to its levels and r²SCAN's", "program": "The DFT code and BoltzTraP2 26.3.1"}, "notes": ["BoltzTraP2 interpolated the bands from 20 k-points that symmetry leaves distinct, and misses further points near the edges by about 2 meV.", "Each mass is that of one parabolic band with as many holes and the same conductivity or Seebeck coefficient.", "While one sign of carrier conducts, the coefficient depends on how the relaxation time changes with energy, and not on its length. The second set of values has scattering in proportion to the density of states, which in doped crystals missed measurements by more, nearly always falling short, and sometimes had the wrong sign.", "The highest power factor is sought among the dopings of 10¹⁷ to 10²¹ per cm³ that give the coefficient the carriers' own sign, and leave the Fermi level within 0.5 eV of the gap.", "Doping only moves the Fermi level in the static crystal's bands, which is crude at 10²¹ per cm³. Phonon drag and polarons are left out, and whether the crystal can be so doped or so heated isn't calculated.", "The remaining notes are on the crystal's structure and ground state.", "In a wide-gap oxide of Ti, V, Nb, Ta, Mo or W, the gap in r²SCAN is typically 0 to 15% below the measured edge of absorption, by our tests."], "caution": "Some of these results are doubtful; see the notes after them.", "structure": {"cell": {"a": 9.533}, "sites": [["Sr", "8c", 0.2469, 0.2469, 0.2469], ["Al", "12d", 0.25, 0.5, 0], ["W", "2a", 0, 0, 0], ["O", "8c", 0.3927, 0.3927, 0.3927], ["O", "24g", 0.1583, 0.1583, 0.4965]], "relaxed_in": "r²SCAN", "starting_structure": "a calculated one from the Materials Project"}, "values": {"net_doping_per_cm3": [1e+18, 1e+19, 1e+20, 1e+21], "seebeck_coefficient_microvolt_per_K": {"300 K": [576, 379, 192, 58], "600 K": [667, 469, 274, 98], "900 K": [718, 520, 323, 139]}, "seebeck_coefficient_with_scattering_by_density_of_states_microvolt_per_K": {"300 K": [517, 321, 140, 20], "600 K": [607, 409, 215, 45], "900 K": [658, 460, 264, 80]}, "conductivity_over_relaxation_time_1e18_per_ohm_m_s": {"300 K": [0.014, 0.13, 1.3, 10], "600 K": [0.011, 0.11, 1.1, 8.5], "900 K": [0.0087, 0.087, 0.85, 6.8]}, "fermi_level_below_the_valence_band_top_eV": {"300 K": [-0.11, -0.05, 0.02, 0.16], "600 K": [-0.28, -0.16, -0.03, 0.14], "900 K": [-0.48, -0.3, -0.12, 0.1]}, "conductivity_mass_in_electron_masses": {"300 K": [2.1, 2.1, 2.2, 2.7], "600 K": [2.5, 2.5, 2.6, 3.3], "900 K": [3.2, 3.2, 3.3, 4.1]}, "seebeck_mass_in_electron_masses": {"300 K": [1.9, 1.9, 1.9, 2.0], "600 K": [1.9, 1.9, 1.9, 1.8], "900 K": [1.9, 1.9, 1.9, 1.8]}, "highest_power_factor_over_relaxation_time_1e10_W_per_m_K2_s": {"300 K": 5.2, "600 K": 11, "900 K": 14}, "doping_at_that_power_factor_per_cm3": {"300 K": 2e+20, "600 K": 4e+20, "900 K": 6e+20}, "seebeck_coefficient_at_that_power_factor_microvolt_per_K": {"300 K": 138, "600 K": 167, "900 K": 179}, "gap_of_these_bands_eV": 5.22}, "ground_state": {"method": "r²SCAN", "program": "dft", "energy_above_hull_meV_per_atom": 22, "magnetic_order": "none"}, "notes_on_the_results": {"notes": ["The bands are r²SCAN's, corrected by a fit to HSE06's own levels at 22 k-points. Near the edges the fit misses a point that is left out of it by about 1 meV, on average.", "The bands have a gap of 5.22 eV, against a gap of 4.16 eV in r²SCAN with spin–orbit coupling.", "Within 0.3 eV of their top, the valence bands have maxima at Γ (one valley)."], "on_the_method": {"known_error": "In our only tests with gaps over 1 eV in r²SCAN, on three oxides and TiCoSb, whose gaps reach 2.2 eV, it fell short of all 14 measured coefficients, typically by a third."}}, "run_times": {"this_property": ["r²SCAN+SOC single point with band energies, 4 runs (27 atoms, 3×3×3 k-mesh): from 18 s (bands at 2 k-points) to 60 s (bands at 28 k-points) on 16 vCPUs (AMD EPYC), summing to 2.1 min.", "Gaussian-process model of a hybrid's correction to the bands, 3 runs: 2 s each on 4 vCPUs (AMD EPYC), summing to 6 s.", "HSE06+SOC single point with band energies, 2 runs (27 atoms, 2×2×2 k-mesh, light settings): 63 s (bands at 1 k-point) and 6.2 min (bands at 18 k-points) on 32 vCPUs (AMD EPYC).", "BoltzTraP2, band interpolation and Boltzmann transport (27 atoms, 34 bands, 20 irreducible k-points): 9 s on 4 vCPUs (AMD EPYC).", "BoltzTraP2, band interpolation and search for valleys (27 atoms, 34 bands, 20 irreducible k-points): 3 s on 4 vCPUs (AMD EPYC).", "Together these used 4.4 vCPU-hours."]}}